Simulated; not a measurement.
{"formula": "CaLa6Rh4", "space_group": "P1", "property": "relaxed structure and formation energy", "method": {"name": "r²SCAN", "program": "dft", "known_error": "On alloys and other crystals with few anions or none in our tests, it missed measured formation enthalpies by 0.05 eV per atom and volumes by 1.5% on average. Its competing phases and elements may have used any of our builds. Put on one zero, their energies agreed within 0.13 meV per atom in nine of ten, but about one magnetic run in fifty ended in another state."}, "notes": ["A learned potential took the relaxation's first steps, and DFT finished it. No distortion of lower symmetry was looked for, except any that an order of spins or orbitals brings, so the crystal may be unstable against one.", "The hull is built from a list of measured and predicted phases of these elements, in the same method. Most of those were relaxed by a learned potential and then loosely by DFT, which in a few left the potential's cell as it was.", "In our tests the cohesive energies of 22 transition metals missed by 0.4 eV per atom on average, and a compound carries its elements' errors in proportion.", "The states at the Fermi level are averaged over about 0.1 eV.", "A label such as La1 counts that element's sites, in the structure's order.", "The formation energy is relative to fcc Ca, double hcp La and fcc Rh.", "Our list of phases has no other structure of this formula, so none was compared."], "values": {"formation_energy_eV_per_atom": -0.58, "energy_above_hull_meV_per_atom": 57, "cohesive_energy_eV_per_atom": 4.89, "band_gap_eV": 0.0, "states_at_fermi_level_per_eV_per_atom": 0.66, "unenhanced_sommerfeld_coefficient_mJ_per_K2_per_mol_of_atoms": 1.56, "density_g_per_cm3": 6.85, "volume_Å3_per_atom": 28.32, "magnetic_order": "none", "dimensions_of_bonding": 3, "is_polar": true, "nearest_neighbours_Å": {"La–Rh": 2.63, "Ca–Rh": 2.91}, "neighbours": {"Ca": "4 Rh at 2.91 to 3.24 Å and 5 La at 3.51 to 3.67 Å", "La1": "5 Rh at 2.83 to 3.23 Å and 9 La at 3.63 to 4.05 Å", "La2": "4 Rh at 2.72 to 3.53 Å, 7 La at 3.66 to 3.99 Å and 1 Ca at 3.67 Å", "La3": "3 Rh (1 at 2.68, 1 at 2.80 and 1 at 3.05 Å), 6 La at 3.58 to 3.83 Å and 1 Ca at 3.64 Å", "La4": "2 Rh at 2.63 and 2.75 Å (164° apart), 2 Ca at 3.51 and 3.85 Å and 5 La at 3.63 to 3.92 Å [1 more Rh at 3.80 Å]", "La5": "5 Rh at 2.72 to 3.63 Å, 4 La at 3.58 to 3.79 Å and 1 Ca at 3.67 Å", "La6": "4 Rh (2 at 2.72 to 2.80 and 2 at 3.17 to 3.51 Å, the nearest two 126° apart), 1 Ca at 3.59 Å and 5 La at 3.72 to 3.91 Å", "Rh1": "4 La at 2.72 to 3.05 Å, 1 Rh at 2.95 Å and 2 Ca at 3.22 and 3.24 Å", "Rh2": "6 La at 2.72 to 3.29 Å and 1 Rh at 3.03 Å", "Rh3": "5 La (3 at 2.68 to 2.83 and 2 at 3.21 to 3.23 Å), 1 Ca at 2.91 Å and 1 Rh at 2.95 Å", "Rh4": "7 La at 2.63 to 3.53 Å, 1 Rh at 3.03 Å and 1 Ca at 3.12 Å"}, "lowest_mixture_of_other_formulas": [{"formula": "La5Rh3", "space_group": "P-1", "share_of_atoms": 0.485, "formation_energy_eV_per_atom": -0.67, "structure_is_from": "Alexandria"}, {"formula": "La4Rh3", "space_group": "I-43d", "share_of_atoms": 0.424, "formation_energy_eV_per_atom": -0.736, "structure_is_from": "the Materials Project"}, {"formula": "Ca", "share_of_atoms": 0.091}], "energy_above_that_mixture_meV_per_atom": 57}, "structure": {"cell": {"a": 6.288, "b": 6.33, "c": 9.049, "alpha": 105, "beta": 100.84, "gamma": 109.96}, "sites": [["Ca", "1a", 0, 0, 0], ["La", "1a", 0.1214, 0.5364, 0.6409], ["La", "1a", 0.4297, 0.2593, 0.4036], ["La", "1a", 0.4628, 0.2201, 0.8199], ["La", "1a", 0.4748, 0.7579, 0.0964], ["La", "1a", 0.7407, 0.9234, 0.5808], ["La", "1a", 0.9287, 0.5192, 0.2173], ["Rh", "1a", 0.0035, 0.4758, 0.9271], ["Rh", "1a", 0.2, 0.9031, 0.5066], ["Rh", "1a", 0.6628, 0.5865, 0.723], ["Rh", "1a", 0.8732, 0.067, 0.3216]], "relaxed_in": "r²SCAN", "before_relaxation": {"source": "a calculated one from the Alexandria database", "space_group": "P1", "cell": {"a": 6.243, "b": 6.301, "c": 9.119, "alpha": 105.36, "beta": 101.12, "gamma": 108.75}, "sites": [["Ca", "1a", 0, 0, 0], ["La", "1a", 0.1248, 0.5399, 0.6418], ["La", "1a", 0.439, 0.2687, 0.402], ["La", "1a", 0.4635, 0.2202, 0.8244], ["La", "1a", 0.4752, 0.7588, 0.094], ["La", "1a", 0.7458, 0.9318, 0.5815], ["La", "1a", 0.9351, 0.5298, 0.2225], ["Rh", "1a", 0.0047, 0.4698, 0.9245], ["Rh", "1a", 0.2052, 0.9143, 0.5109], ["Rh", "1a", 0.6638, 0.5888, 0.7227], ["Rh", "1a", 0.8789, 0.0914, 0.3267]]}}, "notes_on_the_results": {"notes": ["No lower state came from starting with parallel or opposed spins."]}, "run_times": {"relaxation_and_ground_state": ["The learned potential PET-MAD, first guess at the structure, which DFT may not use (11 atoms): 13 s on 4 vCPUs (Intel Xeon).", "r²SCAN single point, 15 runs (11 atoms): from 22 s (120 k-points, spin-polarised, light settings) to 68 s (48 k-points, spin-polarised) on 16 vCPUs, summing to 10 min.", "r²SCAN relaxation (11 atoms, 140 k-points, 8 steps): 73 s on 16 vCPUs (Intel Xeon).", "r²SCAN single point with band energies (11 atoms, 196 k-points, bands at 427 k-points): 1.9 min on 16 vCPUs (Intel Xeon).", "Together these used 3.6 vCPU-hours."]}}